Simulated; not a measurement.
{"formula": "Cs3BaCd2Cl9", "space_group": "P-3m1", "property": "band gap", "method": {"name": "HSE06, without phonons or spin–orbit coupling, but for the values that name the coupling", "program": "dft"}, "values": {"band_gap_eV": 4.63, "gap_type": "direct", "valence_top_at": "Γ", "conduction_bottom_at": "Γ", "least_direct_gap_eV": 4.63, "band_gap_with_spin_orbit_eV": 4.61}, "structure": {"cell": {"a": 7.595, "c": 9.692}, "sites": [["Cs", "1a", 0, 0, 0], ["Cs", "2d", "1/3", "2/3", 0.3031], ["Ba", "1b", 0, 0, 0.5], ["Cd", "2d", "1/3", "2/3", 0.848], ["Cl", "3e", 0.5, 0, 0], ["Cl", "6i", 0.174, 0.826, 0.6921]], "relaxed_in": "r²SCAN+rVV10", "starting_structure": "a calculated one from the Alexandria database"}, "ground_state": {"method": "r²SCAN+rVV10", "program": "dft", "energy_above_hull_meV_per_atom": 46, "band_gap_eV": 3.91, "magnetic_order": "none"}, "notes_on_the_results": {"notes": ["The valence bands are as high at L, to within 0.01 eV.", "The gap with spin–orbit coupling is HSE06's, less the 0.02 eV that the coupling takes from the gap in r²SCAN on this structure."], "on_the_method": {"known_error": "In our tests on ten ionic halides to which it gave 4 to 6 eV, HSE06 was 1.1 to 2.6 eV narrower than the measured band gap."}}, "run_times": {"this_property": ["HSE06 single point with band energies (15 atoms, 18 k-points, bands at 2 k-points): 27 s on 16 vCPUs (Intel Xeon).", "r²SCAN single point, 2 runs (15 atoms): 23 s (18 k-points) and 24 s (100 k-points) on 4 vCPUs (Intel Xeon).", "r²SCAN single point with band energies, 2 runs (15 atoms, 18 k-points): 33 s (bands at 11 k-points) and 38 s (bands at 24 k-points) on 4 vCPUs (Intel Xeon).", "r²SCAN+SOC single point with band energies (15 atoms, 18 k-points, with a search for the band edges over many further k-points): 30 s on 16 vCPUs (Intel Xeon).", "Together these used 23 vCPU-minutes.", "Of these, the runs added for a study of the band edges with spin–orbit coupling (methods run: r²SCAN, r²SCAN+SOC) used 16 vCPU-minutes.", "A calculation may also rest on runs that weren't added for it."]}}